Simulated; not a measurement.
{"material": "amorphous Ti₆₅Pb₁₉Nb₁₆ oxide", "family": "optical oxide films and glasses", "design": {"base": "Ti", "second": "Pb", "second_percent": 19, "third": "Nb", "third_percent": 16, "fourth": null, "fourth_percent": 0}, "nominal_atomic_percent": {"Nb": 5.54, "O": 65.4, "Pb": 6.57, "Ti": 22.49}, "method": "One cell of this glass, which learned potentials quenched from the melt and DFT then relaxed. One cell's values scatter about the glass's. Springs kept the hot anions from pairing. So fast a quench leaves more disorder than a real glass has, and the composition may really crystallise or unmix. VASP then calculated the cells in r²SCAN+rVV10 at one k-point, without spin. A cell counts as relaxed if no force is over 0.15 eV/Å. A learned potential proposes how the ions follow a strain or a field, and directions in which it slides are pinned. That can leave one cell's modulus a fifth too high. The moduli are Voigt's averages, an upper bound. Neighbours are counted within 1.32 times the cation's usual distance to its three nearest anions, and their means are over the cations. The mean bond length averages each kind of bond's median. The formation energy is from the elements' crystals and molecules, whose runs had their own cutoff and k-meshes, with no correction. The electrons' responses are plain r²SCAN's. The spectrum is of independent electrons on a finer mesh, with the empty bands raised by HSE06's shift. Tauc's line is fitted where α is 30,000 to 200,000 per cm, and no gap is given where it ends well below the cells' lowest transitions. The index is at 633 nm, from ε∞ in a finite field, with that spectrum's dispersion.", "check_against_measurements": {"summary": "Against measurements on dense films and bulk glasses of oxides and oxynitrides, this method's mean error, and its root-mean-square error in a change, were: density 1% low and 5% (45 cases); Young's modulus 18% low and 21% (29 cases); index 1% high and 3% (34 cases); dielectric constant κ 3% low and 37% (76 cases); Tauc gap 13% low and 23% (31 cases, and 1 with no value). Over amorphous materials of all sorts, they were 1% high and 2% for 50 bond lengths, and 1% high and 13% for 53 coordination numbers. No formation energy or thermal conductivity was compared.", "properties": {"density": {"bar": "met", "least_change_taken_as_resolved": "12%"}, "Young's modulus": {"bar": "missed, with an error in a change of 21% (23% among films), against a bar of 11% and 64% for predicting no change", "least_change_taken_as_resolved": "26%"}, "refractive index": {"bar": "missed, with an error in a change of 4.1% among films, against a bar of 3.5% and 19% for predicting no change", "least_change_taken_as_resolved": "7%"}, "dielectric constant κ": {"bar": "missed, with an error in a change of 37% (45% among films), against a bar of 15% and 90% for predicting no change", "least_change_taken_as_resolved": "57%"}, "Tauc gap": {"bar": "missed, with an error in a change of 23%, against a bar of 9% and 39% for predicting no change", "least_change_taken_as_resolved": "26%"}, "mean bond length": {"bar": "missed, with an error in a change of 2.7% among films, against a bar of 2% and 22% for predicting no change", "least_change_taken_as_resolved": "4%"}, "mean coordination number": {"bar": "missed, with an error in a change of 13% (15% among films), against a bar of 10% and 69% for predicting no change", "least_change_taken_as_resolved": "17%"}}}, "atoms_in_the_cell": {"Nb": 6, "O": 68, "Pb": 7, "Ti": 23}, "density_g_per_cm3": 5.183, "youngs_modulus_gpa": 81.217, "mean_coordination": 5.722, "mean_bond_length_angstrom": 2.091, "formation_energy_ev_per_atom": -2.959, "static_dielectric_constant": 29.185, "refractive_index": 2.381, "tauc_gap_ev": 3.829, "bulk_modulus_gpa": 82.235, "shear_modulus_gpa": 30.409, "electronic_dielectric_constant": 5.328, "hse06_gap_between_levels_at_gamma_ev": 3.805, "failures": [], "structure_from_the_learned_potential": {"cubic_cell_side_angstrom": 11.025, "positions_angstrom": {"Nb": [[3.244, 7.621, 1.379], [5.125, 10.695, 7.86], [8.21, 2.819, 10.639], [7.652, 7.102, 9.604], [9.739, 0.147, 6.72], [10.65, 8.24, 5.719]], "O": [[8.502, 0.022, 5.117], [4.859, 4.631, 0.487], [8.135, 0.385, 0.067], [0.44, 6.306, 4.554], [4.228, 9.428, 1.99], [2.55, 0.471, 6.308], [9.242, 6.217, 9.048], [9.869, 5.074, 2.188], [2.364, 3.256, 7.356], [5.13, 4.08, 3.176], [10.852, 7.621, 2.105], [1.541, 1.949, 9.653], [0.279, 0.417, 2.072], [6.672, 8.214, 6.087], [4.08, 1.274, 8.31], [9.4, 9.829, 1.858], [5.715, 5.17, 5.913], [9.526, 3.97, 4.859], [3.719, 9.893, 4.68], [8.794, 2.016, 6.643], [0.439, 9.577, 4.028], [4.075, 2.835, 5.319], [6.939, 2.76, 1.218], [5.238, 0.555, 6.012], [7.981, 4.606, 10.655], [6.065, 6.632, 10.5], [2.842, 5.441, 6.079], [0.512, 4.92, 8.214], [6.447, 9.079, 3.713], [0.014, 10.991, 10.549], [3.602, 7.752, 10.471], [2.897, 3.013, 1.49], [0.292, 1.205, 7.679], [9.564, 1.88, 3.045], [9.137, 8.093, 4.492], [2.955, 5.197, 3.65], [2.17, 0.685, 3.836], [1.774, 8.236, 5.74], [2.415, 9.773, 9.048], [4.828, 7.028, 2.163], [10.503, 7.003, 6.995], [9.29, 0.224, 8.615], [7.739, 8.962, 9.542], [10.755, 1.264, 5.178], [6.871, 6.552, 7.983], [7.114, 2.538, 4.399], [5.432, 4.016, 8.922], [9.65, 2.949, 9.198], [7.468, 0.498, 2.481], [7.053, 1.968, 9.384], [4.371, 7.216, 4.99], [0.332, 10.006, 6.464], [2.525, 5.885, 1.212], [2.933, 4.767, 9.604], [8.444, 7.198, 0.541], [10.843, 8.485, 9.507], [4.772, 1.159, 3.142], [1.823, 7.056, 8.335], [4.531, 8.931, 7.558], [2.563, 7.854, 3.215], [1.609, 9.153, 0.932], [6.951, 10.855, 7.595], [9.868, 2.139, 0.432], [9.131, 9.27, 6.669], [4.27, 6.462, 8.115], [0.215, 6.155, 10.725], [0.816, 3.372, 3.462], [5.637, 10.673, 9.709]], "Pb": [[3.047, 0.383, 1.644], [9.417, 4.424, 7.427], [6.218, 2.757, 6.933], [6.987, 9.437, 1.453], [6.771, 5.411, 1.602], [4.868, 2.259, 10.33], [1.202, 3.946, 0.025]], "Ti": [[0.463, 1.581, 3.575], [3.255, 8.097, 8.733], [10.029, 6.494, 1.029], [1.017, 9.591, 10.212], [4.313, 4.57, 4.822], [5.558, 6.885, 6.659], [3.676, 4.5, 1.972], [0.112, 9.404, 2.26], [10.725, 4.766, 3.771], [3.951, 1.039, 4.878], [8.855, 2.163, 4.813], [4.746, 5.399, 9.733], [2.295, 5.095, 7.863], [2.189, 1.63, 7.874], [9.353, 0.684, 1.601], [10.748, 1.448, 9.443], [7.832, 9.198, 5.128], [1.904, 10.108, 5.21], [2.332, 6.716, 4.711], [4.646, 8.609, 3.705], [6.432, 1.916, 2.811], [7.577, 10.826, 9.447], [11.022, 6.748, 8.954]]}}, "structure_relaxed_by_dft": {"cubic_cell_side_angstrom": 11.037, "positions_angstrom": {"Nb": [[3.24, 7.642, 1.392], [5.127, 10.68, 7.831], [8.225, 2.84, 10.64], [7.64, 7.105, 9.643], [9.759, 0.151, 6.725], [10.67, 8.247, 5.716]], "O": [[8.54, 0.031, 5.126], [4.853, 4.598, 0.494], [8.151, 0.337, 0.062], [0.454, 6.325, 4.559], [4.235, 9.449, 2.0], [2.547, 0.493, 6.299], [9.234, 6.293, 9.019], [9.9, 5.069, 2.19], [2.392, 3.276, 7.402], [5.133, 4.081, 3.183], [10.864, 7.638, 2.092], [1.55, 1.939, 9.653], [0.286, 0.419, 2.075], [6.725, 8.139, 6.064], [4.076, 1.257, 8.316], [9.415, 9.846, 1.853], [5.672, 5.169, 5.943], [9.555, 3.985, 4.885], [3.703, 9.917, 4.685], [8.808, 2.018, 6.654], [0.451, 9.584, 4.027], [4.075, 2.826, 5.328], [7.0, 2.775, 1.221], [5.224, 0.54, 6.025], [7.985, 4.626, 10.604], [6.036, 6.618, 10.54], [2.832, 5.453, 6.084], [0.52, 4.947, 8.244], [6.449, 9.129, 3.737], [0.05, 10.994, 10.55], [3.565, 7.796, 10.488], [2.866, 3.015, 1.515], [0.301, 1.197, 7.687], [9.582, 1.874, 3.059], [9.152, 8.113, 4.478], [2.955, 5.2, 3.659], [2.18, 0.706, 3.832], [1.773, 8.257, 5.751], [2.444, 9.79, 9.003], [4.846, 7.062, 2.182], [10.526, 7.015, 6.993], [9.295, 0.23, 8.613], [7.708, 8.961, 9.559], [10.789, 1.268, 5.2], [6.807, 6.534, 8.04], [7.136, 2.536, 4.401], [5.412, 3.973, 8.923], [9.685, 2.959, 9.217], [7.469, 0.5, 2.479], [7.082, 1.952, 9.394], [4.352, 7.256, 4.998], [0.337, 10.007, 6.477], [2.549, 5.896, 1.21], [2.932, 4.779, 9.635], [8.436, 7.203, 0.544], [10.899, 8.509, 9.518], [4.793, 1.175, 3.14], [1.819, 7.076, 8.338], [4.599, 8.866, 7.565], [2.544, 7.855, 3.207], [1.62, 9.173, 0.945], [6.956, 10.807, 7.579], [9.878, 2.116, 0.424], [9.144, 9.28, 6.673], [4.223, 6.421, 8.143], [0.172, 6.157, 10.73], [0.821, 3.387, 3.478], [5.64, 10.707, 9.693]], "Pb": [[3.024, 0.413, 1.628], [9.421, 4.445, 7.454], [6.194, 2.791, 6.945], [6.986, 9.431, 1.443], [6.734, 5.433, 1.611], [4.882, 2.201, 10.338], [1.202, 3.951, 0.01]], "Ti": [[0.452, 1.598, 3.584], [3.269, 8.098, 8.733], [10.029, 6.498, 1.043], [1.069, 9.608, 10.214], [4.301, 4.557, 4.825], [5.557, 6.898, 6.69], [3.669, 4.494, 1.983], [0.116, 9.424, 2.258], [10.747, 4.785, 3.788], [3.95, 1.03, 4.858], [8.875, 2.182, 4.83], [4.753, 5.374, 9.747], [2.321, 5.117, 7.876], [2.203, 1.632, 7.885], [9.359, 0.687, 1.602], [10.758, 1.436, 9.447], [7.86, 9.209, 5.147], [1.891, 10.137, 5.223], [2.359, 6.746, 4.732], [4.665, 8.645, 3.71], [6.457, 1.928, 2.807], [7.571, 10.838, 9.445], [0.002, 6.765, 8.958]]}}, "run_times": ["melt and quench on the learned potential PET-MAD-S 1.6 (with VASP's single points, to correct its pressure), 6 runs (97 to 104 atoms): 4,307 to 8,234 s each on 4 vCPUs (AMD EPYC, Intel Xeon).", "r²SCAN+rVV10 relaxation in VASP, 6 runs (97 to 104 atoms): 902 to 2,795 s each on 16 vCPUs (AMD EPYC, Intel Xeon).", "r²SCAN response to a field in VASP, 4 runs (97 to 104 atoms): 1,294 to 3,896 s each on 16 vCPUs (AMD EPYC, Intel Xeon).", "r²SCAN+rVV10 force constants in VASP, 4 runs (97 to 104 atoms): 753 to 1,498 s each on 16 vCPUs (AMD EPYC, Intel Xeon).", "r²SCAN+rVV10 elastic constants in VASP, 6 runs (97 to 104 atoms): 1,706 to 5,456 s each on 16 vCPUs (AMD EPYC, Intel Xeon).", "HSE06 levels in VASP, 4 runs (97 to 104 atoms): 238 to 662 s each on 16 vCPUs (AMD EPYC, Intel Xeon).", "r²SCAN optical spectrum in VASP, 4 runs (97 to 104 atoms): 665 to 2,178 s each on 16 vCPUs (AMD EPYC, Intel Xeon).", "r²SCAN response to a field in VASP (again, by damped steps, as the Born charges had missed their sum rule), 3 runs (97 to 104 atoms): 3,001 to 5,416 s each on 16 vCPUs (AMD EPYC, Intel Xeon)."]}